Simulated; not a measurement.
{"formula": "RbCo2SbCl8", "space_group": "R-3", "property": "Mössbauer parameters", "of": {"nucleus": "121Sb"}, "method": {"name": "r²SCAN+rVV10", "program": "dft", "known_error": "In our tests its isomer shifts missed 16 measured ones by 0.5 mm/s on average, and its quadrupole couplings missed 83 measured ones of various elements, three of them Sb's, by 10% in the median."}, "notes": ["The parameters are for atoms at rest. Velocities are for the γ ray of 37.13 keV. They are calculated without the U, on the structure and in the magnetic order that r²SCAN+U+rVV10 gave. The coupling is eQVzz, for the ground level's tabulated quadrupole moment Q of −543 mb (Stone, IAEA, INDC(NDS)-0833, 2021).", "The hyperfine field rests on the calculated magnetic order, leaves out its orbital and dipolar parts, and isn't given as a value. At Sb in Pd₂MnSb it was 15% too large (Phys. Rev. C 13, OSTI 7362589).", "The isomer shift is against InSb, from the density at the nucleus by a straight line that is fitted to the measured shifts of 16 sites. In our tests that line put InSb itself at +0.47 mm/s, and not at zero. How well it ranks similar crystals hasn't been tested.", "Spin–orbit coupling is left out, which can move the gradients at and beside Sb. In our tests it moved some heavy elements' by next to nothing, and Bi's in Bi₂Se₃ by over half.", "The gradients are those of the magnetic state, whose order, uneven filling of the orbitals or slight distortion can give a site a gradient or an asymmetry that the structure's symmetry forbids.", "The remaining notes are on the crystal's structure and ground state.", "In our tests on five chlorides and bromides, the gap in r²SCAN with a U was up to 1.5 eV too narrow.", "r²SCAN+U+rVV10 can choose the wrong magnetic order, or give one to a crystal that really has none."], "caution": "The crystal's structure or ground state is in some doubt; see the notes after the results.", "structure": {"cell": {"a": 6.348, "c": 27.182}, "sites": [["Rb", "3a", 0, 0, 0], ["Co", "6c", 0, 0, 0.2508], ["Sb", "3b", 0, 0, 0.5], ["Cl", "6c", 0, 0, 0.3317], ["Cl", "18f", 0.0172, 0.351, 0.5565]], "relaxed_in": "r²SCAN+U+rVV10 (U = 2.3 eV on Co)", "starting_structure": "a calculated one from the Alexandria database"}, "values": {"sites": {"Sb": {"isomer_shift_mm_per_s": -10.59, "quadrupole_coupling_mm_per_s": 0.25, "Vzz_1e21_V_per_m2": -0.58, "asymmetry": 0, "Vzz_axis": "along c", "contact_hyperfine_field_T": null}}}, "ground_state": {"method": "r²SCAN+U+rVV10", "program": "dft", "energy_above_hull_meV_per_atom": 77, "magnetic_order": "antiferromagnetic"}, "notes_on_the_results": {"notes": ["At Sb the calculation gives a contact hyperfine field of zero.", "By Löwdin's projections, Sb's valence shell holds 1.96 s and 1.90 p electrons, of which the p orbital along the axis of Vzz holds 0.64 electrons, and the two across it 0.63 each on average. These counts move charge from anions to cations, so they compare only between sites with like neighbours, and to about 0.03 electron. In our tests an imbalance of under 0.2 electron followed the gradient poorly. In a few test crystals an s electron was worth about −19 mm/s of shift, and a p electron +1.", "The remaining notes are on the crystal's structure and ground state.", "The electrons with a U may settle in several states, and this is the lowest that a search found in this cell."]}, "run_times": {"this_property": ["r²SCAN+rVV10 single point (12 atoms, 32 k-points, spin-polarised): 1.8 min on 4 vCPUs (Intel Xeon).", "r²SCAN+rVV10 single point, 2 runs (12 atoms, 196 k-points, spin-polarised): 59 to 84 s each on 16 vCPUs (Intel Xeon).", "r²SCAN+rVV10 single point with electric field gradients (12 atoms, 196 k-points, spin-polarised): 91 s on 16 vCPUs (Intel Xeon).", "Together these used 70 vCPU-minutes."]}}